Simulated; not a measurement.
{"series": "Binding of L, with a charge of −2, to give Au(III) with 1 × L, at a net charge of +1", "what_changes": "the ligand L", "about": "These values are gathered from the members' own records, and the series may have further members that aren't given here. A pair of members is compared in the methods that have both. The methods disagree on it if two put it in opposite orders, each by more than any stated margin, and it's otherwise too close to tell if one is within that margin. Signs are counted likewise. A percentage is null where the mean size is within the margin. Agreement between methods doesn't show that they're right.", "quantities": [{"quantity": "log₁₀ K of binding, with 12 outer waters", "methods_and_checks": ["Single points in def2-TZVPD and SMD water, with any CCSD(T) in a local approximation (DLPNO) and near its basis limit, on B3LYP-D4's structures and vibrations of the lowest forms that a learned potential proposed, at 25 °C. Any CCSD(T) has ωB97M-V's outer waters. All methods share their arrangements, which scatter by about 6 kJ/mol a solute, so small differences between members may be chance. Against 553 binding constants that were measured, or follow from measured constants, ωB97M-V's values with 12 outer waters were 2.5 powers of ten off on average (50% of their mean size), with a mean error of +1.8. The other methods' average misses were: PBE0-D3(BJ) 3.3, r²SCAN-D4 2.9, CCSD(T) 2.5 (on 131). Between like-charged cases that differ only in the ion or the ligand, the 2741 changes were off by 67% of their measured mean size, and 92% of the 1754 of a power of ten or more had the right sign. Within one oxidation state, the 2708 changes were off by 67% of their measured mean size, and 92% of the 1736 of a power of ten or more had the right sign. The check of ωB97M-V, whose marks were 2 powers of ten, 50% and 85%, was missed."], "members": [{"member": "malonate, as C₃H₂O₄²⁻", "note": "[Au(H₂O)₄]³⁺ + C₃H₂O₄²⁻ ⇌ [Au(C₃H₃O₄)(OH)(H₂O)₂]⁺ + H₂O.", "ωB97M-V": 14.2, "PBE0-D3(BJ)": 14.1, "r²SCAN-D4": 13.9, "CCSD(T)": 18.5}, {"member": "oxalate, as C₂O₄²⁻", "note": "[Au(H₂O)₄]³⁺ + C₂O₄²⁻ ⇌ [Au(C₂O₄)(H₂O)₂]⁺ + 2 H₂O.", "ωB97M-V": 12.6, "PBE0-D3(BJ)": 13.8, "r²SCAN-D4": 13.6, "CCSD(T)": 19.9}, {"member": "sulfate, as SO₄²⁻", "note": "[Au(H₂O)₄]³⁺ + SO₄²⁻ ⇌ [Au(SO₄)(H₂O)₃]⁺ + H₂O.", "ωB97M-V": 8.0, "PBE0-D3(BJ)": 10.0, "r²SCAN-D4": 9.7}], "agreement": {"margin": 0.5, "all methods": {"on_each_member's_sign": {"agree": 3, "disagree": 0}, "on_each_pair's_order": {"agree": 2, "disagree": 1}}, "PBE0-D3(BJ) against ωB97M-V": {"on_each_member's_sign": {"agree": 3, "disagree": 0}, "on_each_pair's_order": {"agree": 2, "disagree": 0, "too_close_to_tell": 1}, "mean_difference": 1.03, "mean_absolute_difference_as_percent_of_the_mean_size": 9.5, "mean_absolute_difference_in_changes_between_members_as_percent_of_their_mean_size": 33.9}, "r²SCAN-D4 against ωB97M-V": {"on_each_member's_sign": {"agree": 3, "disagree": 0}, "on_each_pair's_order": {"agree": 2, "disagree": 0, "too_close_to_tell": 1}, "mean_difference": 0.8, "mean_absolute_difference_as_percent_of_the_mean_size": 8.6, "mean_absolute_difference_in_changes_between_members_as_percent_of_their_mean_size": 32.3}, "CCSD(T) against ωB97M-V": {"on_each_member's_sign": {"agree": 2, "disagree": 0}, "on_each_pair's_order": {"agree": 0, "disagree": 1}, "mean_difference": 5.8, "mean_absolute_difference_as_percent_of_the_mean_size": 43.3, "mean_absolute_difference_in_changes_between_members_as_percent_of_their_mean_size": 187.5}}}, {"quantity": "log₁₀ K of binding, with no outer waters", "methods_and_checks": ["Single points in def2-TZVPD and SMD water, with any CCSD(T) in a local approximation (DLPNO) and near its basis limit, on B3LYP-D4's structures and vibrations of the lowest forms that a learned potential proposed, at 25 °C. Each species' form was chosen by ωB97M-V, allowing for outer waters, and so needn't be its lowest without them, or in another method. Against 553 binding constants that were measured, or follow from measured constants, ωB97M-V's values with no outer waters were 9.3 powers of ten off on average (185% of their mean size), with a mean error of +9.3. The other methods' average misses were: PBE0-D3(BJ) 10.0, r²SCAN-D4 10.1, LC-ωPBE-D3(BJ) 10.4, CCSD(T) 9.1 (on 188). Between like-charged cases that differ only in the ion or the ligand, the 2741 changes were off by 121% of their measured mean size, and 93% of the 1754 of a power of ten or more had the right sign. Within one oxidation state, the 2708 changes were off by 120% of their measured mean size, and 93% of the 1736 of a power of ten or more had the right sign. The check of ωB97M-V, whose marks were 2 powers of ten, 50% and 85%, was missed."], "members": [{"member": "malonate, as C₃H₂O₄²⁻", "note": "[Au(H₂O)₄]³⁺ + C₃H₂O₄²⁻ ⇌ [Au(C₃H₃O₄)(OH)(H₂O)₂]⁺ + H₂O.", "ωB97M-V": 43.2, "PBE0-D3(BJ)": 44.6, "r²SCAN-D4": 45.9, "LC-ωPBE-D3(BJ)": 42.6, "CCSD(T)": 47.6}, {"member": "oxalate, as C₂O₄²⁻", "note": "[Au(H₂O)₄]³⁺ + C₂O₄²⁻ ⇌ [Au(C₂O₄)(H₂O)₂]⁺ + 2 H₂O.", "ωB97M-V": 40.2, "PBE0-D3(BJ)": 41.9, "r²SCAN-D4": 44.0, "LC-ωPBE-D3(BJ)": 40.1, "CCSD(T)": 47.5}, {"member": "sulfate, as SO₄²⁻", "note": "[Au(H₂O)₄]³⁺ + SO₄²⁻ ⇌ [Au(HSO₄)(OH)(H₂O)₂]⁺ + H₂O.", "ωB97M-V": 28.9, "PBE0-D3(BJ)": 31.2, "r²SCAN-D4": 32.9, "LC-ωPBE-D3(BJ)": 28.5, "CCSD(T)": 33.5}], "agreement": {"margin": 0.5, "all methods": {"on_each_member's_sign": {"agree": 3, "disagree": 0}, "on_each_pair's_order": {"agree": 2, "disagree": 0, "too_close_to_tell": 1}}, "PBE0-D3(BJ) against ωB97M-V": {"on_each_member's_sign": {"agree": 3, "disagree": 0}, "on_each_pair's_order": {"agree": 3, "disagree": 0}, "mean_difference": 1.8, "mean_absolute_difference_as_percent_of_the_mean_size": 4.8, "mean_absolute_difference_in_changes_between_members_as_percent_of_their_mean_size": 6.3}, "r²SCAN-D4 against ωB97M-V": {"on_each_member's_sign": {"agree": 3, "disagree": 0}, "on_each_pair's_order": {"agree": 3, "disagree": 0}, "mean_difference": 3.5, "mean_absolute_difference_as_percent_of_the_mean_size": 9.3, "mean_absolute_difference_in_changes_between_members_as_percent_of_their_mean_size": 9.1}, "LC-ωPBE-D3(BJ) against ωB97M-V": {"on_each_member's_sign": {"agree": 3, "disagree": 0}, "on_each_pair's_order": {"agree": 3, "disagree": 0}, "mean_difference": -0.367, "mean_absolute_difference_as_percent_of_the_mean_size": 1.0, "mean_absolute_difference_in_changes_between_members_as_percent_of_their_mean_size": 3.5}, "CCSD(T) against ωB97M-V": {"on_each_member's_sign": {"agree": 3, "disagree": 0}, "on_each_pair's_order": {"agree": 2, "disagree": 0, "too_close_to_tell": 1}, "mean_difference": 5.43, "mean_absolute_difference_as_percent_of_the_mean_size": 14.5, "mean_absolute_difference_in_changes_between_members_as_percent_of_their_mean_size": 20.3}}}, {"quantity": "the product's shortest bond from the centre to that ligand, in Å", "methods_and_checks": ["B3LYP-D4 in C-PCM water, with no outer waters. Each species' form was chosen by ωB97M-V, allowing for outer waters, and so needn't be its lowest without them, or in another method."], "members": [{"member": "malonate, as C₃H₂O₄²⁻", "note": "In [Au(C₃H₃O₄)(OH)(H₂O)₂]⁺.", "B3LYP-D4": 1.974}, {"member": "oxalate, as C₂O₄²⁻", "note": "In [Au(C₂O₄)(H₂O)₂]⁺.", "B3LYP-D4": 1.976}, {"member": "sulfate, as SO₄²⁻", "note": "In [Au(HSO₄)(OH)(H₂O)₂]⁺.", "B3LYP-D4": 1.993}]}]}